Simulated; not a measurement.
{"formula": "NaCaFe2Si4O12", "space_group": "P1", "property": "band gap", "method": {"name": "HSE06, without phonons or spin–orbit coupling", "program": "dft", "known_error": "In our tests on 44 magnetic insulators of 3d metals, HSE06 missed the measured gap, mostly an edge of absorption, by 0.7 eV on average, and was usually too wide."}, "notes": ["Whether the gap is direct is judged in the zone of the magnetic cell, which is twice as large as the crystal's primitive cell and folds its bands.", "The remaining notes are on the crystal's structure and ground state.", "r²SCAN+U can choose the wrong magnetic order, or give one to a crystal that really has none.", "With a U, an order of the d orbitals can distort a crystal far more than it really does."], "caution": "The crystal's structure or ground state is in some doubt; see the notes after the results.", "values": {"band_gap_eV": 1.41, "gap_type": "direct", "least_direct_gap_eV": 1.41, "sizes_of_the_largest_moments_within_atomic_spheres_μB": {"Fe": 4.05, "O": 0.1}}, "structure": {"cell": {"a": 5.29, "b": 6.563, "c": 6.64, "alpha": 84.57, "beta": 77.97, "gamma": 77.97}, "sites": [["Na", "1a", 0, 0, 0], ["Ca", "1a", 0.5083, 0.6037, 0.4039], ["Fe", "1a", 0.0055, 0.3942, 0.6105], ["Fe", "1a", 0.4985, 0.201, 0.8029], ["Si", "1a", 0.0196, 0.4977, 0.082], ["Si", "1a", 0.4925, 0.1039, 0.319], ["Si", "1a", 0.5122, 0.6819, 0.9019], ["Si", "1a", 0.9841, 0.9232, 0.5038], ["O", "1a", 0.0701, 0.6896, 0.5907], ["O", "1a", 0.1215, 0.3299, 0.906], ["O", "1a", 0.248, 0.6396, 0.0738], ["O", "1a", 0.2589, 0.9656, 0.3432], ["O", "1a", 0.413, 0.2689, 0.4981], ["O", "1a", 0.4399, 0.9153, 0.8074], ["O", "1a", 0.5651, 0.1924, 0.0861], ["O", "1a", 0.5905, 0.5021, 0.7374], ["O", "1a", 0.7474, 0.6625, 0.0357], ["O", "1a", 0.7561, 0.93, 0.3641], ["O", "1a", 0.8844, 0.1027, 0.6693], ["O", "1a", 0.9299, 0.4105, 0.3112]], "relaxed_in": "r²SCAN+U (U = 2.5 eV on Fe)", "starting_structure": "a calculated one from the Materials Project"}, "ground_state": {"method": "r²SCAN+U", "program": "dft", "energy_above_hull_meV_per_atom": 1, "band_gap_eV": 0.86, "magnetic_order": "antiferromagnetic"}, "notes_on_the_results": {"notes": ["The remaining notes are on the crystal's structure and ground state.", "The crystal's relaxation began in space group C2 with 20 atoms in the primitive cell, and didn't keep that symmetry.", "The pattern of the opposed spins is in doubt, since the order that was lowest in rougher runs seems to lack a change of structure by which the ground state gained."]}, "run_times": {"this_property": ["HSE06 single point with band energies (40 atoms, 18 k-points, bands at 7 k-points, spin-polarised): 3.0 min on 16 vCPUs (AMD EPYC)."]}}